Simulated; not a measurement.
{"formula": "AgInF4", "space_group": "C2/c", "property": "Bader charges", "method": {"name": "r²SCAN, with Bader's analysis of the density", "program": "our DFT code", "known_error": "In our tests on over 100 crystals, our DFT code's and VASP's mean charges of an element differed by 0.01 e in the median, and by about 0.3 e at most, in perchlorates, where our DFT code's match a calculation with all the electrons."}, "notes": ["A Bader charge is not an oxidation state: in a salt it's usually smaller, and in an alloy it also counts how the atoms share the space.", "Our own script averages the atoms' charges, and gives any maximum of the density on a bond between two like atoms of a non-metal or metalloid to those atoms.", "The remaining notes are on the crystal's structure and ground state.", "r²SCAN puts Cu's and Ag's filled d levels too high, so such a compound's gap is typically 1 to 2 eV too narrow, and can close."], "structure": {"cell": {"a": 7.589, "b": 11.03, "c": 5.381, "beta": 129.71}, "sites": [["Ag", "4e", 0, 0.1393, 0.25], ["In", "4e", 0, 0.6005, 0.25], ["F", "8f", 0.1826, 0.2811, 0.7076], ["F", "8f", 0.2015, 0.4648, 0.236]], "relaxed_in": "r²SCAN", "starting_structure": "a calculated one, made by putting other elements into a structure from the Materials Project or the Crystallography Open Database and relaxing it with the learned potential PET-OMat"}, "values": {"mean_charges_e": {"Ag": 0.82, "In": 2.19, "F": -0.75}, "mean_basin_volumes_Å3": {"Ag": 19.5, "In": 11.6, "F": 13.8}}, "ground_state": {"method": "r²SCAN", "program": "our DFT code", "energy_above_hull_meV_per_atom": 45, "magnetic_order": "none"}, "notes_on_the_results": {"notes": ["The remaining notes are on the crystal's structure and ground state.", "Another structure of this formula, one from OQMD in space group P2_1/c, lies 26 meV per atom below the crystal."]}, "run_times": {"this_property": ["Our DFT code, r²SCAN single point with Bader charges (12 atoms, 224 k-points): 19 s on 4 vCPUs (AMD EPYC)."]}}